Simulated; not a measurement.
{"formula": "SrBr2·H2O", "space_group": "Pnma", "property": "a calculation that gave no result", "of": {"calculation": "Bader's analysis"}, "method": {"name": "Bader's analysis, for the crystal as relaxed in r²SCAN", "program": "dft"}, "notes": ["The remaining notes are on the crystal's structure and ground state.", "The gap in r²SCAN is typically 20 to 30% too narrow, by our tests."], "structure": {"cell": {"a": 11.464, "b": 4.31, "c": 9.227}, "sites": [["Sr", "4c", 0.19, 0.25, 0.1141], ["O", "4c", 0.1745, 0.25, 0.6127], ["H", "4c", 0.1188, 0.25, 0.6922], ["H", "4c", 0.126, 0.25, 0.5264], ["Br", "4c", 0.3847, 0.25, 0.848], ["Br", "4c", 0.3985, 0.25, 0.3848]], "relaxed_in": "r²SCAN", "starting_structure": "a calculated one from the Materials Project"}, "ground_state": {"method": "r²SCAN", "program": "dft", "energy_above_hull_meV_per_atom": 0, "magnetic_order": "none"}, "notes_on_the_results": {"notes": ["The DFT code has no result, since this run didn't finish."]}, "run_times": {"this_calculation": ["r²SCAN single point with Bader charges, stopped by an error, 3 runs (24 atoms, 80 k-points): 2.1 to 2.6 min each on 16 vCPUs (AMD EPYC), summing to 6.8 min."]}}